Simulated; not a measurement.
{"property": "capture of carriers at a defect's level", "host": "monoclinic ZrO₂", "formula": "ZrO2", "space_group": "P2_1/c", "defect": "Pd on a site of Zr", "symbol": "Pd_Zr", "level": "(-1/-2)", "method": "Every value is calculated by DFT, and not measured, in our plane-wave PAW DFT code. Each is under its method's name: the screened hybrid HSE06; DD-r²SCAN, which is r²SCAN with a share of 1/ε∞ = 0.206 of unscreened exact exchange; the middle-range hybrid HISS; or plain r²SCAN, whose gap is too narrow. The cell has 144 sites, on r²SCAN's lattice, with one mean-value k-point and smooth cutoffs centred on 510 eV (HSE06 and HISS) and 540 eV (DD-r²SCAN and r²SCAN). Each charge's start came from a search of many sites, shapes and spins in r²SCAN and HSE06. HSE06 relaxed those starts. To find two states that a downhill path joins, one charge's structure is then given the other charge and relaxed. Each method relaxed both states at those spins, and followed each along the line through the minima, with closed shells kept unpolarised. Lower electronic states were searched for at both minima's structures, and not at the other points. The points take a looser SCF tolerance than the default, which moved a test's energy by under 0.2 meV. Where the carrier leaves its orbital on the defect, the difference of the two curves is extended as a straight line. Levels have Kumagai and Oba's correction (Phys. Rev. B 89, 195205), and count from that method's own band edges. The ions beyond the cell are added, as a second vibration that a point charge displaces, to the relaxation energies, Huang–Rhys factors, light, barriers and cross-sections. Cross-sections follow Alkauskas, Yan and Van de Walle (Phys. Rev. B 90, 075202), on each method's anharmonic curves. All take HSE06's electron–phonon coupling with the bands within 26 meV of the edge, uncorrected for the cell's charge, and a point charge's Sommerfeld factor at HSE06's harmonic mean mass. That analysis is by our own code. There is no spin–orbit coupling, dispersion term, vibrational entropy or narrowing of the gap by vibrations.", "lab_check": {"result": "This kind missed most of the marks that were set before it was compared with measurements. Only its levels passed. The figures are HSE06's, mostly for Si, Ge and GaN, and no gate oxide or silicon nitride was checked.", "levels": "Passed in HSE06 and DD-r²SCAN, and missed in the other two. 55 of 57 were found, and missed by 0.13 eV on average (10% of the gap), and by up to 0.67. DD-r²SCAN's missed by 0.13, HISS's by 0.18 and r²SCAN's by 0.28. Differences within a host missed by 0.14 eV, which is 90% of their mean size, though those over 0.2 eV had the right sign in 93% of pairs. The only three in oxides (Ga₂O₃ and ZnO) were all about 0.4 eV too shallow (34 to 71% of their depth). HSE06's gaps of GaN and AlN are 8% too narrow, and the other hybrids' 5 to 16% too wide. Oxides' gaps may be further off.", "relaxation_energies": "Missed. 20 were too large by 0.17 eV on average (53% of the measured mean), as an offset and not a factor, and the other hybrids' were larger still. In GaN about 0.07 eV of that comes from how the measured ones are defined. Changes within a host were good to 28%, and those over 0.1 eV had the right sign in 96% of pairs. Ten phonon energies were 37% too low, largely as they leave out the ions beyond the cell.", "light": "Missed. All 16 energies were too low, by 0.45 eV on average (17%; DD-r²SCAN's missed by 12% and HISS's by 11%) and by up to 1.3 in ZnO, though changes over 0.2 eV within a host all had the right sign. Ten widths in GaN were within 11% on average, but their order was unreliable.", "cross_sections": "Missed badly. 30 of 44 got a value. The 16 that release under three times their relaxation energy were off by a median factor of 10, and by up to 10⁵. The other 14 were off by a median factor of about 6,000, and by up to 10¹⁰ or more, nearly all too low, as were all 7 at attractive centres.", "barriers": "Missed. The cross-sections' own had a value for only 11, which missed by 0.02 eV on average, or as much as their size. Of the 16 classical barriers on the curves, 8 were under 0.1 eV, and the rest were 0.12 to 2.3 eV. So a high barrier or a small cross-section here doesn't show that the real capture is slow."}, "known_error": "A random sample, of 69 levels of 25 defects, was repeated in HSE06 in a cell about twice as large, at one k-point. In gaps over 2 eV the levels moved by 0.3% of the gap on average, the relaxation energies by 1.5% of their mean and the barriers by 5% of theirs. In narrower gaps those were 1.3%, 7% and 27%, the last mostly in a few cases. Cross-sections typically moved under twofold, but at worst by over 10⁵ (in Ge). By the later, fuller set of those repeats, about one in nine distances between the minima, and one in seven Huang–Rhys factors, moved by 10% or more. Searching 26 crossings in all coordinates changed their barriers by about 20% of their mean, and lowered 5 by over 0.1 eV. In a small cell, VASP's HSE06 repeated 172 sums of the two relaxation energies to 0.3% of their mean in the wider gaps, and to 0.5% in the narrower. In one more it ended in another electronic state, and was 55% higher. A barrier that rests on an extended curve is rough. Searching 47 defects again, with three times the random moves, found a state that was over 0.1 eV lower at 5 of their 154 stable charges (3%), all in oxides.", "definitions": "Q is the mass-weighted distance along the straight line from the higher charge's minimum (x = 0) to the lower's (x = 1). A charge's relaxation energy is its energy at the other's structure above its own minimum. Its phonon energy is from the cell's curvature along Q about that minimum, and its Huang–Rhys factor counts the phonons in its relaxation. A barrier on the curves is the least classical energy at which the two states meet, with the carrier at its band's edge. Tunnelling or a crossing off the line can make a real activation energy far lower, and a repulsive centre's field adds to it. Marcus's is (released − λ)²/4λ, for the mean relaxation energy λ, where the two are within twofold. A capture is inverted if it releases more than the final charge's relaxation energy. Light's energies are vertical ones, between the level and that band's edge. They're given where they lie in the gap and both charges keep the carrier on the defect, and don't show that it glows. A width is at half height, for a Gaussian. It takes one vibration along the line for all those in the cell, and so is narrower than they would give wherever soft and stiff ones both take part. A cross-section is for direct capture by many phonons alone, into one final structure, and is the coefficient over √(3kT/m), with the density-of-states mass. It leaves out capture through excited or hydrogen-like states, other vibrations, Auger capture and light, so a real one can be far larger. The carrier is taken to be in its band, though many oxides trap holes by themselves. A host's atom between the sites, with an empty site beside it, has sometimes just swung aside by about 1 Å, with its bonds whole. A small v is a vacancy.", "notes_with_values_in_HSE06_unless_they_name_another_method": ["In this host HSE06 traps a hole with no defect, about 0.18 eV from its band's edge. So a defect binds one only by as much as its level is deeper than that.", "Some of these results are doubtful; see the notes after them."], "band_gap_eV": {"HSE06": 5.29, "DD-r²SCAN": 6.01, "HISS": 6.14, "r²SCAN": 4.15}, "level_above_valence_band_eV": {"HSE06": 1.84, "DD-r²SCAN": 2.26, "HISS": 2.31, "r²SCAN": 1.36}, "distance_between_the_minima_u½Å": {"HSE06": 4.43, "DD-r²SCAN": 4.66, "HISS": 4.41, "r²SCAN": 5.02}, "longest_move_of_an_atom_Å": {"HSE06": 0.36, "DD-r²SCAN": 0.38, "HISS": 0.36, "r²SCAN": 0.41}, "part_of_each_relaxation_energy_from_ions_beyond_the_cell_eV": 0.27, "states": [{"charge": -1, "net_spin_μB": 1, "structure_in_HSE06": "One Pd lies 0.45 Å from a 7-fold site of Zr, with 5 O at 1.96 to 2.42 Å.", "relaxation_energy_eV": {"HSE06": 0.91, "DD-r²SCAN": 0.95, "HISS": 0.99, "r²SCAN": 0.83}, "phonon_energy_meV": {"HSE06": 18, "DD-r²SCAN": 18, "HISS": 19, "r²SCAN": 16}, "Huang_Rhys_factor": {"HSE06": 39.0, "DD-r²SCAN": 42.0, "HISS": 41.0, "r²SCAN": 39.0}}, {"charge": -2, "net_spin_μB": 0, "structure_in_HSE06": "One Pd lies 0.80 Å from a 7-fold site of Zr, with 4 O at 1.96 to 2.04 Å.", "relaxation_energy_eV": {"HSE06": 1.43, "DD-r²SCAN": 1.52, "HISS": 1.52, "r²SCAN": 1.47}, "phonon_energy_meV": {"HSE06": 23, "DD-r²SCAN": 23, "HISS": 24, "r²SCAN": 22}, "Huang_Rhys_factor": {"HSE06": 53.0, "DD-r²SCAN": 57.0, "HISS": 54.0, "r²SCAN": 58.0}}], "electron_capture": {"reaction": "Pd_Zr(-1) + e⁻ → Pd_Zr(-2)", "centre": "repulsive", "energy_released_eV": {"HSE06": 3.45, "DD-r²SCAN": 3.75, "HISS": 3.83, "r²SCAN": 2.79}, "barrier_rests_on_an_extended_curve_in": "HSE06, DD-r²SCAN, HISS and r²SCAN", "Marcus's_barrier_eV": {"HSE06": 1.11, "DD-r²SCAN": 1.28, "HISS": 1.32, "r²SCAN": 0.59}, "emitted_light_eV": {"HSE06": 2.02, "DD-r²SCAN": 2.23, "HISS": 2.31, "r²SCAN": 1.33}, "its_width_at_0_K_eV": {"HSE06": 0.53, "DD-r²SCAN": 0.54, "HISS": 0.55, "r²SCAN": 0.51}, "absorbed_light_that_frees_the_carrier_eV": {"HSE06": 4.37, "DD-r²SCAN": 4.69, "HISS": 4.81, "r²SCAN": 3.62}, "direct_multiphonon_cross_section_at_300_K_cm²": {"HSE06": "under 1e-24", "DD-r²SCAN": "under 1e-24", "HISS": "under 1e-24", "r²SCAN": 8.1e-22}, "in_HSE06": {"coupling_eV_per_u½Å": 0.0045, "coupling_taken_at": "Pd_Zr(-1)", "Sommerfeld_factor_at_300_K": 0.012}}, "hole_capture": {"reaction": "Pd_Zr(-2) + h⁺ → Pd_Zr(-1)", "centre": "attractive", "energy_released_eV": {"HSE06": 1.84, "DD-r²SCAN": 2.26, "HISS": 2.31, "r²SCAN": 1.36}, "barrier_rests_on_an_extended_curve_in": "HSE06, DD-r²SCAN, HISS and r²SCAN", "barrier_on_the_curves_eV": {"r²SCAN": 0.06}, "Marcus's_barrier_eV": {"HSE06": 0.09, "DD-r²SCAN": 0.22, "HISS": 0.22, "r²SCAN": 0.01}, "emitted_light_eV": {"HSE06": 0.92, "DD-r²SCAN": 1.32, "HISS": 1.32, "r²SCAN": 0.53}, "absorbed_light_that_frees_the_carrier_eV": {"HSE06": 3.27, "DD-r²SCAN": 3.78, "HISS": 3.83, "r²SCAN": 2.82}, "doubts_on_the_cross_section": "The coupling along the line is very weak, as it is where symmetry forbids it, so other vibrations, or a band just past the edge, may carry the capture. An attractive centre often captures much faster through its hydrogen-like states.", "direct_multiphonon_cross_section_at_300_K_cm²": {"HSE06": 1.1e-16, "DD-r²SCAN": 1.1e-18, "HISS": 1.3e-18, "r²SCAN": 4.2e-15}, "its_range_among_the_hybrids_in_decades": 2.0, "in_HSE06": {"coupling_eV_per_u½Å": 0.0026, "coupling_taken_at": "Pd_Zr(-1)", "Sommerfeld_factor_at_300_K": 26.0, "coefficient_at_300_K_cm³_per_s": 6.9e-10, "cross_section_cm²": {"150 K": 7.3e-17, "450 K": 1.8e-16}, "its_activation_energy_near_300_K_eV": 0.03}}, "agreement_between_methods": {"the_level_lies": {"in the gap's lower half": "HSE06, DD-r²SCAN, HISS and r²SCAN"}, "the_lower_barrier_on_the_curves_is": {"the hole's": "HSE06, DD-r²SCAN, HISS and r²SCAN"}, "the_electron's_capture_is": {"inverted": "HSE06, DD-r²SCAN, HISS and r²SCAN"}, "the_hole's_capture_is": {"inverted": "HSE06, DD-r²SCAN, HISS and r²SCAN"}, "range_of_λ_among_the_hybrids_as_percent_of_its_mean": 7}, "atoms_in_HSE06": {"orbital_that_takes_the_carrier": "By Löwdin's projections at x = 0.5 and one k-point, which can make like atoms differ, it has 63% on Pd1 (mostly d), 12% on O2 (mostly p), 8% on O3 (mostly p) and 5% on O5 (mostly p), and 1% on the half of the atoms that is furthest from the defect.", "bonds_and_near_distances_that_change_most_Å_from_-1_to_-2": ["O5–Pd1 2.424 → 2.991", "Zr2–O3 2.179 → 2.098", "O5–Zr1 2.022 → 1.940", "O1–Pd1 1.955 → 2.021", "O7–Zr1 2.198 → 2.262", "O4–Pd1 2.096 → 2.038"], "columns": "atom | place at x = 0, in Å from the defect's middle | move to x = 1, in Å | moments at x = 0 and 1, in μB | Bader charges likewise", "nearest_atoms": ["Pd1 | 0.00 0.00 0.00 | -0.07 -0.01 0.36 | 0.65 0.00 | 1.35 0.98", "O1 | -1.52 1.04 -0.67 | -0.06 -0.07 0.09 | 0.00 0.00 | -1.17 -1.24", "O2 | -1.06 -1.60 0.42 | 0.08 -0.16 -0.13 | 0.11 0.00 | -1.16 -1.21", "O3 | 0.88 1.48 1.07 | 0.07 0.09 -0.01 | 0.07 0.00 | -1.25 -1.29", "O4 | 1.33 -1.09 1.19 | 0.03 -0.02 0.10 | -0.01 0.00 | -1.27 -1.28", "O5 | -0.56 -0.83 -2.21 | 0.03 0.07 -0.30 | 0.10 0.00 | -1.25 -1.27", "O6 | 1.43 1.59 -1.65 | 0.05 0.05 -0.05 | 0.02 0.00 | -1.34 -1.33", "Zr1 | -2.18 0.33 -2.56 | 0.04 0.00 0.03 | 0.00 0.00 | 2.73 2.71", "Zr2 | 2.46 2.53 0.00 | 0.01 0.00 -0.02 | 0.01 0.00 | 2.73 2.73", "O7 | -3.79 1.48 -1.60 | -0.04 0.02 0.01 | 0.00 0.00 | -1.39 -1.40"]}, "curves_in_HSE06": {"columns": "x | Q in u½Å | the cell's energy in eV above its own minimum, of Pd_Zr(-1) | of Pd_Zr(-2). Brackets mark a point that the curve leaves out, as one charge's electrons are changing their state there or before it, and a dash one that wasn't obtained.", "points": ["-1.47 | -6.53 | 2.693 | –", "-1.24 | -5.48 | 1.579 | –", "-0.84 | -3.74 | 0.623 | (3.381)", "-0.44 | -1.95 | 0.157 | 2.258", "0.00 | 0.00 | 0.000 | 1.161", "0.25 | 1.11 | 0.045 | 0.675", "0.50 | 2.22 | 0.180 | 0.309", "0.75 | 3.32 | 0.406 | 0.079", "1.00 | 4.43 | (0.645) | 0.000", "1.33 | 5.92 | (1.087) | 0.147", "1.67 | 7.42 | (1.770) | 0.602", "2.02 | 8.97 | (2.738) | 1.393", "2.40 | 10.65 | (4.035) | 2.579"]}, "host_crystal": {"primitive_cell_Å": ["5.1534 0.0000 -0.0098", "0.0000 5.2249 0.0000", "-0.8617 0.0000 5.2606"], "supercell_matrix": [[-1, -2, -1], [1, -2, 1], [-2, 1, 1]], "nearest_image_Å": 12.5, "means_over_directions_in_r²SCAN": {"optical_permittivity": 4.86, "static_permittivity": 20.1, "mean_longitudinal_optical_phonon_meV": 87}, "masses_of_one_band_and_valley_in_HSE06": {"electron": {"density_of_states": 3.1, "harmonic_mean": 1.4}, "hole": {"density_of_states": 3.3, "harmonic_mean": 2.6}}}, "notes_on_the_results": {"notes_with_values_in_HSE06_unless_they_name_another_method": ["This Pd_Zr(-1) lies 0.49 eV above the lowest that was found at that charge, and so is metastable. The level between the two charges' lowest states is at 2.32 eV from the valence band's edge.", "In HSE06, DD-r²SCAN, HISS and r²SCAN the carrier changes its orbital on the defect between the minima. The curves keep to one orbital, so barriers beyond that change are less sure."]}, "run_times": ["HSE06 relaxation and search for lower electronic states in our DFT code, 4 runs (144 atoms): 24 to 72 s each on one H100.", "HSE06 in our DFT code: both charges' relaxations, the points of both curves, and the searches for lower electronic states (144 atoms): 221 s on one H100.", "HSE06 relaxation of the perfect supercell, and band edges in the primitive cell, in our DFT code (144 atoms): 16 s on one H200.", "HSE06 electron–phonon couplings with the band edges in our DFT code (144 atoms): 136 s on one H100.", "DD-r²SCAN in our DFT code: both charges' relaxations, the points of both curves, and the searches for lower electronic states (144 atoms): 338 s on one H100.", "DD-r²SCAN relaxation of the perfect supercell, and band edges in the primitive cell, in our DFT code (144 atoms): 24 s on one H200.", "HISS in our DFT code: both charges' relaxations, the points of both curves, and the searches for lower electronic states (144 atoms): 368 s on one H100.", "HISS relaxation of the perfect supercell, and band edges in the primitive cell, in our DFT code (144 atoms): 33 s on one H200.", "r²SCAN in our DFT code: both charges' relaxations, the points of both curves, and the searches for lower electronic states (144 atoms): 1,165 s on 32 vCPUs (AMD EPYC 9755).", "r²SCAN relaxation of the perfect supercell, and band edges in the primitive cell, in our DFT code (144 atoms): 12 s on 32 vCPUs (AMD EPYC)."]}